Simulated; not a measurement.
{"formula": "BaPdZn3", "space_group": "Pm-3m", "property": "Bader charges", "method": {"name": "r²SCAN, with Bader's analysis of the density", "program": "our DFT code", "known_error": "In our tests on over 100 crystals, our DFT code's and VASP's mean charges of an element differed by 0.01 e in the median, and by about 0.3 e at most, in perchlorates, where our DFT code's match a calculation with all the electrons."}, "notes": ["A Bader charge is not an oxidation state: in a salt it's usually smaller, and in an alloy it also counts how the atoms share the space.", "Our own script averages the atoms' charges, and gives any maximum of the density on a bond between two like atoms of a non-metal or metalloid to those atoms.", "Electrons between the atoms, as in an electride, count as an atom's unless the density has a maximum there."], "structure": {"cell": {"a": 4.891}, "sites": [["Ba", "1a", 0, 0, 0], ["Pd", "1b", 0.5, 0.5, 0.5], ["Zn", "3c", 0, 0.5, 0.5]], "relaxed_in": "r²SCAN", "starting_structure": "a calculated one from the Alexandria database"}, "values": {"mean_charges_e": {"Ba": 1.22, "Pd": -1.06, "Zn": -0.06}, "mean_basin_volumes_Å3": {"Ba": 28.6, "Pd": 23.2, "Zn": 21.7}}, "ground_state": {"method": "r²SCAN", "program": "our DFT code", "energy_above_hull_meV_per_atom": 74, "magnetic_order": "none"}, "run_times": {"this_property": ["Our DFT code, r²SCAN single point with Bader charges (5 atoms, 686 k-points): 12 s on 4 vCPUs (Intel Xeon)."]}}